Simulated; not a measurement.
{"formula": "As4S3", "space_group": "Pnma", "property": "the elastic constants, and the bulk, shear and Young's moduli", "method": {"name": "small strains, starting from the crystal as relaxed in revPBE", "program": "our DFT code", "run_in": "revPBE", "as_run": ["Our DFT code strained the relaxed crystal, in revPBE."], "by_quantity": ["elastic constant C₁₁, elastic constant C₁₂, elastic constant C₁₃, elastic constant C₃₃, elastic constant C₄₄, elastic constant C₆₆: revPBE; from a calculation that gave no moduli"], "in_general": "The cell is strained slightly along each independent direction, its atoms are relaxed, and the elastic constants are read from the stresses, in the ground state's own method and magnetic order. The moduli are Hill's means for a dense polycrystal at 0 K. They say how a perfect crystal gives at first, and nothing of when it yields or breaks. Our DFT code, VASP or ABINIT gives the forces and stresses, and our own scripts fit the constants to them. Outside our DFT code they also relax the atoms, and they correct VASP's stress for its cutoff.", "caveats": ["Another known form has the same space group, so a measurement may be of that."]}, "notes": ["Our DFT code strained the relaxed crystal, in revPBE."], "caution": "Some of these results are doubtful; see the notes after them.", "values": {"bulk_modulus_in_GPa": null, "shear_modulus_in_GPa": null, "Young's_modulus_in_GPa": null}, "structure": {"cell": {"a": 11.944, "b": 11.298, "c": 13.334}, "sites": [["As", "4c", -0.083, 0.25, 0.059], ["As", "4c", 0.1262, 0.25, 0.5062], ["As", "8d", 0.1955, 0.6382, 0.8118], ["S", "4c", 0.3012, 0.25, 0.5725], ["S", "8d", 0.1476, 0.098, 0.3964]], "relaxed_in": "revPBE", "starting_structure": "a measured one from the Crystallography Open Database"}, "notes_on_the_results": {"notes": ["Elastic constants in GPa (atoms relaxed under strains of about 1%, x along a and y in the plane of a and b): C₁₁ = 0.2, C₁₂ = 0.0, C₁₃ = 0.0, C₂₂ = 0.2, C₂₃ = 0.1, C₃₃ = 0.1, C₄₄ = 0.1, C₅₅ = 0.1, C₆₆ = 0.0.", "Hill's mean would give a bulk modulus of 0.1 GPa and a shear modulus of 0.0 GPa. Those may be far off, and don't count as results, since the strain ε₆ costs too little to tell whether the crystal is mechanically stable."], "on_the_method": {"caveats": ["Its layers, chains or molecules are all but unbound in this functional, so its volume probably depends on where the relaxation stopped."]}}, "run_times": {"this_calculation": ["Our DFT code, revPBE relaxation in a fixed cell for the elastic constants, 7 runs (28 atoms, 3×3×3 k-mesh): from 24 s (1 step) to 3.1 min (11 steps) on 16 vCPUs, summing to 11 min."]}}